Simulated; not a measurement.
{"formula": "BeS", "space_group": "F-43m", "property": "relaxed structure and ground state", "method": {"name": "B3LYP", "program": "dft", "in_general": "The crystal is relaxed with density functional theory in a plane-wave PAW code, using B3LYP, a hybrid functional that was fitted to molecules, with a fifth of exact exchange, with spin. DFT starts from a learned potential's guess (PET-MAD or PET-OMat) where that lies near the starting structure, and from the starting structure too where the guess goes far. A few collinear magnetic orders are tried wherever a moment survives, and the relaxation keeps the starting symmetry unless such an order lowers it. All this is at 0 K, for perfectly ordered crystals, without zero-point energy, spin–orbit coupling, a Hubbard U or long-range dispersion forces. Here r²SCAN relaxes each crystal first and searches its magnetic orders. B3LYP then relaxes it again on a coarser k-mesh, and its energy is corrected to the usual mesh by the change that r²SCAN shows between the two. In HSE06, where we tested it, that leaves an error of about 2 meV per atom in an insulator, and up to 20 in a metal. Where both functionals give a crystal no moments and a gap of over 0.15 eV, and r²SCAN shows that the coarser mesh displaces its structure, that is corrected in the same way."}, "structure": {"cell": {"a": 4.898}, "sites": [["Be", "4a", 0, 0, 0], ["S", "4c", 0.25, 0.25, 0.25]], "relaxed_in": "B3LYP", "starting_structure": "a measured one from the Crystallography Open Database", "before_relaxation": {"space_group": "F-43m", "cell": {"a": 4.85}, "sites": [["Be", "4a", 0, 0, 0], ["S", "4c", 0.25, 0.25, 0.25]]}}, "values": {"volume_Å3_per_atom": 14.69, "density_g_per_cm3": 2.32, "formation_energy_eV_per_atom": -1.304, "band_gap_eV": 4.77, "least_direct_gap_eV": 7.24, "magnetic_order": "none"}, "measured": ["Measured at an unlisted temperature: a = 4.850 Å (Wyckoff, Crystal Structures, volume 1, 1963; COD 9008836). That cell is probably in the old kX units, and so may be 0.2% too short. The relaxed volume is 3.0% larger."], "notes_on_the_results": {"notes": ["Relaxed BeS: space group F-43m, 2 atoms in the primitive cell, 14.69 Å³ per atom, 2.32 g/cm³", "Neighbours: Be has 4 S at 2.12 Å [BeS₄ tetrahedron]. S has 4 Be at 2.12 Å. The shortest Be–Be distance is 3.46 Å.", "Formation energy: −1.304 eV per atom, from hcp Be (space group P6_3/mmc) and orthorhombic S₈ (space group Fddd).", "Magnetism: no moments.", "r²SCAN had relaxed the crystal to 14.43 Å³ per atom.", "Band gap (B3LYP): 4.77 eV, indirect, from Γ to X. The least direct gap is 7.24 eV, at a point near k = (0.1, 0.03, 0). On this structure r²SCAN's gap is 3.63 eV, and its least direct gap is 6.20 eV. Here k is in the reciprocal axes of the conventional cell."]}, "run_times": {"this_calculation": ["r²SCAN single point, 4 runs (2 atoms): from 1 s (7×7×7 k-mesh, spin-polarised) to 2 s (11×11×11 k-mesh) on 4 vCPUs (Intel Xeon), summing to 5 s.", "r²SCAN relaxation (2 atoms, 7×7×7 k-mesh, 2 steps): 2 s on 4 vCPUs (AMD EPYC).", "B3LYP relaxation (2 atoms, 5×5×5 k-mesh, 4 steps): 4 s on 16 vCPUs (Intel Xeon).", "r²SCAN single point with band energies, 5 runs (2 atoms, 7×7×7 k-mesh): from 1 s (bands at 73 k-points) to 1 s (bands at 15 k-points) on 4 vCPUs (Intel Xeon), summing to 5 s.", "B3LYP single point with band energies (2 atoms, 6×6×6 k-mesh, bands at 2 k-points): 6 s on 16 vCPUs (Intel Xeon).", "Together these used 3.5 vCPU-minutes."]}}